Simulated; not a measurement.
{"formula": "InNbO4", "space_group": "P2/c", "property": "surface energy and band edges", "of": {"face": "(0 0 1)", "termination": "O, with O at 0.19 Å and InNb at 0.97 Å beneath it as cut"}, "method": {"name": "r²SCAN on a slab, with HSE06 for the band edges that are marked so", "program": "dft", "known_error": "In our tests on ten faces, ionisation energies were on average 0.4 eV off in HSE06 and 0.8 in r²SCAN, and up to 1.1 and 1.7 too low (MgO), and seven faces' affinities 0.3 and 0.4 eV off on average, and up to 0.9 and 1.2; the surface energy is untested."}, "notes": ["The band edges are the crystal's own, and leave out the face's states in the gap.", "The cut breaks 7.1 In–O (2.16 Å) and 7.1 Nb–O (1.98 Å) bonds per nm², for the two new faces together.", "The slab is bare and stoichiometric. A learned potential (PET-OMat) chose its cut and starting positions, from which r²SCAN relaxed it, with its middle held. A reconstruction may have been missed.", "The remaining notes are on the crystal's structure and ground state.", "In a wide-gap oxide of Ti, V, Nb, Ta, Mo or W, the gap in r²SCAN is typically 0 to 15% below the measured edge of absorption, by our tests."], "structure": {"cell": {"a": 4.859, "b": 5.797, "c": 5.153, "beta": 91.02}, "sites": [["In", "2e", 0, 0.1812, 0.25], ["Nb", "2f", 0.5, 0.6783, 0.25], ["O", "4g", 0.2404, 0.1188, 0.5985], ["O", "4g", 0.2851, 0.3974, 0.0615]], "relaxed_in": "r²SCAN", "starting_structure": "a measured one from the Crystallography Open Database", "slab": {"atoms": 36, "thickness_A": 15.5, "surface_cell": {"a": 4.86, "b": 5.8, "gamma": 90.0}}}, "values": {"surface_energy_J_per_m2": 1.4, "ionisation_energy_eV": 7.38, "electron_affinity_eV": 3.61, "ionisation_energy_hse06_eV": 8.11, "electron_affinity_hse06_eV": 3.3, "gap_at_face_eV": 3.21, "filled_surface_states_above_valence_top_eV": 0.41, "empty_surface_states_below_conduction_bottom_eV": 0.14, "tensile_surface_stress_averaged_over_directions_N_per_m": 1.3, "outer_atoms_move_out_from_slab_middle_A": {"O": -0.12}}, "ground_state": {"method": "r²SCAN", "program": "dft", "energy_above_hull_meV_per_atom": 0, "magnetic_order": "none"}, "run_times": {"this_property": ["The learned potential PET-OMat, first guess at the structure, which DFT may not use (12 atoms): 7 s on 4 vCPUs (Intel Xeon).", "The learned potential PET-OMat, screening and relaxations of candidate slabs, 3 runs (at most 128 atoms): from 51 s (1 face) to 4.0 min (14 faces) on 16 vCPUs, summing to 5.8 min.", "r²SCAN relaxation in a fixed cell, 6 runs (cell with vacuum): from 28 s (24 atoms, 12 k-points, 8 steps) to 2.0 min (72 atoms, 9 k-points, 5 steps) on 16 vCPUs (AMD EPYC), summing to 5.7 min.", "r²SCAN single point, 7 runs: from 8 s (24 atoms, 9 k-points, cell with vacuum) to 57 s (48 atoms, 4 k-points, cell with vacuum) on 4 vCPUs, summing to 2.4 min.", "r²SCAN single point, 5 runs (cell with vacuum): from 6 s (24 atoms, 20 k-points) to 39 s (72 atoms, 9 k-points) on 16 vCPUs (AMD EPYC), summing to 82 s.", "r²SCAN single point with band energies, 3 runs (cell with vacuum): from 27 s (36 atoms, 20 k-points, bands at 38 k-points) to 3.0 min (72 atoms, 9 k-points, bands at 20 k-points) on 16 vCPUs, summing to 4.1 min.", "r²SCAN single point with band energies, 2 runs (12 atoms, bands at 1 k-point): 11 s (36 k-points) and 12 s (54 k-points) on 4 vCPUs (Intel Xeon).", "HSE06 single point with band energies (12 atoms, 36 k-points, bands at 7 k-points): 36 s on 16 vCPUs (Intel Xeon).", "HSE06 single point, 3 runs (cell with vacuum): from 47 s (24 atoms, 9 k-points) to 6.9 min (48 atoms, 4 k-points) on 16 vCPUs (AMD EPYC), summing to 8.9 min.", "Together these used 7.3 vCPU-hours.", "These runs were for 3 cuts of its faces together."]}}